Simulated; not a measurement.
{"formula": "Na2NpO4", "space_group": "Pbam", "property": "electric field gradients and quadrupole couplings", "method": {"name": "r²SCAN+U (U = 1 eV on Np)", "program": "dft", "known_error": "In our tests on 74 crystals, none a known magnet or with a U, 83 quadrupole couplings lay typically 10% from the measured ones, but small ones can be far off, and in four salts with nearly degenerate d orbitals Fe's Mössbauer splittings were mostly 1.6 to 3 times too large."}, "notes": ["The gradients are for atoms at rest. Vzz is the tensor's principal value of largest size. A coupling is the size of eQVzz/h, for the isotope's tabulated quadrupole moment Q (Stone, IAEA, INDC(NDS)-0833, 2021). A site's number counts its element's sites in the structure's order.", "Spin–orbit coupling is left out, which can move the gradients at and beside Np. In our tests it moved some heavy elements' by next to nothing, and Bi's in Bi₂Se₃ by over half.", "The gradients are those of the magnetic state, whose order, uneven filling of the orbitals or slight distortion can give a site a gradient or an asymmetry that the structure's symmetry forbids. Where it makes a site's atoms differ, the largest is given. An NQR line leaves out the hyperfine field of that order, which would split it.", "The remaining notes are on the crystal's structure and ground state.", "The ground state's moments on neptunium are the spins alone, without the orbital moments that spin–orbit coupling brings. The real moments on neptunium, and their order, may be quite different, or they may vanish.", "With spin–orbit coupling a gap in r²SCAN+U is usually too narrow, so it needn't be nearer the real one than the gap without.", "r²SCAN+U can choose the wrong magnetic order, or give one to a crystal that really has none."], "caution": "The crystal's structure or ground state is in some doubt; see the notes after the results.", "structure": {"cell": {"a": 5.697, "b": 9.621, "c": 3.476}, "sites": [["Na", "4g", 0.062, 0.3172, 0], ["Np", "2b", 0, 0, 0.5], ["O", "4g", 0.2126, 0.0541, 0], ["O", "4h", 0.1393, 0.8217, 0.5]], "relaxed_in": "r²SCAN+U (U = 1 eV on Np)", "starting_structure": "a calculated one from the Open Quantum Materials Database"}, "values": {"sites": {"Na": {"Vzz_1e21_V_per_m2": -0.57, "asymmetry": 0.15, "Vzz_axis": "at 19° to its shortest bond (to O)", "isotope": "23Na", "quadrupole_coupling_size_MHz": 1.43, "highest_NQR_line_MHz": 0.715}, "Np": {"Vzz_1e21_V_per_m2": null}, "O1": {"Vzz_1e21_V_per_m2": -4.09, "asymmetry": 0.26, "isotope": "17O", "quadrupole_coupling_size_MHz": 2.53, "highest_NQR_line_MHz": 0.749}, "O2": {"Vzz_1e21_V_per_m2": 3.48, "asymmetry": 0.34, "isotope": "17O", "quadrupole_coupling_size_MHz": 2.15, "highest_NQR_line_MHz": 0.631}}}, "ground_state": {"method": "r²SCAN+U", "program": "dft", "energy_above_hull_meV_per_atom": 0, "magnetic_order": "antiferromagnetic"}, "notes_on_the_results": {"notes": ["In 10²¹ V/m², Vzz comes out as −91.8 (asymmetry 0.10) at Np. That isn't given as a value, since the f shell may be partly filled, and this calculation can't be relied on for which of its orbitals are filled.", "Among the atoms of Na, Vzz lies along 2 different directions.", "The remaining notes are on the crystal's structure and ground state.", "The electrons with a U may settle in several states, and this is the lowest that a search found in this cell."]}, "run_times": {"this_property": ["r²SCAN+U single point with electric field gradients (28 atoms, 96 k-points, spin-polarised): 16 s on 16 vCPUs (AMD EPYC)."]}}